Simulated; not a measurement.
{"formula": "AgGaSe2", "space_group": "I-42d", "property": "point defect", "of": {"defect": "Se vacancy"}, "method": {"name": "DD-RSH-CAM supercell at one k-point, with the atoms held where r²SCAN+rVV10 left them after a search in PBEsol, and corrected for its size", "program": "VASP 6.6.1, with our DFT code for the band gap and the permittivities, and pydefect 0.10.1 for the correction", "known_error": "Seven anion vacancies' levels were 0.2 eV from measured ones on average."}, "notes": ["Only the nearest neighbours are listed, so longer bonds may be left out.", "The remaining notes are on the crystal's structure and ground state.", "r²SCAN+rVV10 puts Cu's and Ag's filled d levels too high, so such a compound's gap is typically 0.6 to 1.1 eV too narrow, and can close."], "structure": {"cell": {"a": 5.989, "c": 10.916}, "sites": [["Ag", "4a", 0, 0, 0], ["Ga", "4b", 0, 0, 0.5], ["Se", "8d", 0.2813, 0.25, 0.125]], "relaxed_in": "r²SCAN+rVV10", "starting_structure": "a calculated one from the Open Quantum Materials Database"}, "values": {"host_band_gap_eV": 1.89, "stable_charges": [2, 0, -1], "transition_levels": [{"charges": "+2/0", "above_valence_band_eV": 0.81, "below_conduction_band_eV": 1.08}, {"charges": "0/-1", "above_valence_band_eV": 1.51, "below_conduction_band_eV": 0.38}]}, "ground_state": {"method": "r²SCAN+rVV10", "program": "our DFT code", "energy_above_hull_meV_per_atom": 0, "magnetic_order": "none"}, "notes_on_the_results": {"notes": ["Charges from +2 to −2 were calculated, in a supercell of 48 atoms whose images lie 10.9 Å apart. There, at one mean-value k-point, away from Γ, VASP relaxed 14 defect structures with PBEsol, and then, with r²SCAN+rVV10, the best at each charge that the defect held. A relaxation stops, often at its first step in the second functional, once it is predicted to gain under 4 meV more in the first or 8 meV in the second, and that gain is counted. One that runs out of steps may have up to 50 meV left. The size correction (after Kumagai and Oba) uses a static permittivity of 10.4. Of two sites it is on the one that is lowest at a charge of +2, by 0.02 eV in PBEsol. Its other charges were started only there, and on another site its levels may differ.", "VASP then ran DD-RSH-CAM on six of the defect's structures and on the perfect cell, with the atoms held. Those are the states that were stable in r²SCAN or might become so, and the hybrid hasn't tested any other charge. The valence-band top is the perfect cell's highest level, moved by r²SCAN's step from its k-point to the true top, and the gap of 1.9 eV is DD-RSH-CAM's by our DFT code. DD-RSH-CAM's share of exact exchange falls from 100% at short range to 13% at long range, which is the inverse of the crystal's electronic permittivity, and is half way between at 0.4 Å.", "As the Fermi level rises through the gap, the defect's charge goes from +2 to 0, then −1. (+2/0) lies 0.81 eV above the valence-band top and 1.08 eV below the conduction-band bottom. It takes more than one electron at once (negative U), and there the charge +1 lies 0.54 eV higher. (0/−1) lies 1.51 eV above the valence-band top and 0.38 eV below the conduction-band bottom.", "Counting from the valence-band top, the study from r²SCAN+rVV10's energies, in HSE06's gap of 1.4 eV, has (+2/0) at 0.27 eV; (0/−1) at 1.08 eV. That puts (+2/0) 1.17 eV and (0/−1) 0.36 eV below HSE06's conduction-band bottom.", "At a charge of +2, its 2 nearest Ga (at first 2.41 Å away) move about 0.8 Å outwards, and its 2 nearest Ag (at first 2.63 Å away) move about 0.65 Å outwards. At a charge of 0, one Ag atom nearby moves 1.3 Å towards the site, and then has 1 Ag at 2.70 Å, 2 Se at 2.79 to 2.89 Å and 2 Ga at 2.82 Å, while one other Ag atom moves 1.1 Å towards the site. At a charge of −1, with one unpaired electron and 52% of the atoms' spin on two Ga and one Se, one Ag atom nearby moves 1.3 Å towards the site, and then has 1 Ag at 2.70 Å, 2 Ga at 2.73 to 2.82 Å and 2 Se at 2.76 to 2.95 Å, while one other Ag atom moves 1.2 Å towards the site.", "The remaining notes are on the crystal's structure and ground state.", "The crystal's relaxation began in space group Cc with 8 atoms in the primitive cell, and ended within 0.03 Å of the higher symmetry of space group I-42d.", "An estimate puts this formula's other structure higher. It rests on a stored DFT result in our DFT code's r²SCAN+rVV10."]}, "run_times": {"this_property": ["Our DFT code, r²SCAN DFPT permittivity and Born charges with their ground state (8 atoms, 120 k-points, further k-points of its own for the field's response): 81 s on 16 vCPUs (AMD EPYC).", "Our DFT code, RPA@r²SCAN dielectric matrix at one q-point with its ground state (8 atoms, 4 k-points, 817 empty bands, 150 eV screening cutoff): 30 s on 16 vCPUs (AMD EPYC).", "Our DFT code, DD-RSH-CAM single point (8 atoms, 75 k-points): 95 s on 16 vCPUs (AMD EPYC).", "Our DFT code, DD-RSH-CAM's screened stand-in single point with band energies (8 atoms, 75 k-points, bands at 3 k-points): 2.1 min on 16 vCPUs (AMD EPYC).", "Our DFT code, r²SCAN single point, 2 runs (8 atoms): 10 s (60 k-points) and 26 s (200 k-points) on 4 vCPUs (AMD EPYC).", "Our DFT code, r²SCAN single point with band energies (8 atoms, 120 k-points, bands at 172 k-points): 15 s on 16 vCPUs (AMD EPYC).", "Our DFT code, r²SCAN single point with band energies, 2 runs (8 atoms): 17 s (5×5×5 k-mesh, bands at 4 k-points) and 19 s (120 k-points, bands at 5 k-points) on 4 vCPUs (AMD EPYC).", "Our DFT code, HSE06 single point with band energies (8 atoms, 75 k-points, bands at 3 k-points): 1.8 min on 16 vCPUs (AMD EPYC).", "Our DFT code, r²SCAN DFPT Γ-point phonons, permittivity and Born charges with their ground state (8 atoms, 120 k-points, further k-points of its own for the field's response): 1.8 min on 16 vCPUs (AMD EPYC).", "pydefect, finite-size charge corrections, 24 runs: 2 to 3 s each on 4 vCPUs, summing to 58 s.", "Its runs, timed or not, include those on the perfect crystal, and the semilocal search for the defect's structures."]}}